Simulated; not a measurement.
{"formula": "CuBeGaSe3", "space_group": "Cm", "property": "electronic permittivity and Born charges", "method": {"name": "HSE06 perturbation theory, with the ions held, on the structure from r²SCAN", "program": "dft", "known_error": "In our tests of HSE06 on 19 crystals without moments, the electronic permittivity was typically 2% from the measured one, and at worst 35% too low."}, "notes": ["The structure's stability wasn't tested in HSE06.", "The remaining notes are on the crystal's structure and ground state.", "r²SCAN puts Cu's and Ag's filled d levels too high, so such a compound's gap is typically 0.6 to 1.1 eV too narrow, and can close."], "caution": "Some of these results are doubtful; see the notes after them.", "structure": {"cell": {"a": 12.736, "b": 3.841, "c": 5.482, "beta": 115.42}, "sites": [["Cu", "2a", 0, 0, 0], ["Be", "2a", 0.3395, 0, 0.3417], ["Ga", "2a", 0.6694, 0, 0.6829], ["Se", "2a", 0.1771, 0, 0.4139], ["Se", "2a", 0.4933, 0, 0.7338], ["Se", "2a", 0.8373, 0, 0.1153]], "relaxed_in": "r²SCAN", "starting_structure": "a calculated one, made by putting other elements into a structure from the Materials Project or the Crystallography Open Database and relaxing it with the learned potential PET-OMat"}, "values": {"electronic_permittivity": null, "refractive_index": null, "principal_refractive_indices": null, "birefringence": null, "reflectance_below_the_gap": null, "electronic_polarisability_Å3_per_formula_unit": null, "electronic_permittivity_tensor": null, "born_charges_e": null}, "ground_state": {"method": "r²SCAN", "program": "dft", "energy_above_hull_meV_per_atom": 27, "magnetic_order": "none"}, "notes_on_the_results": {"notes": ["The numbers that follow are only as calculated, and are too unsure to count as results. The response to a field didn't converge with the k-points of our usual mesh, and no finer one was run.", "Electronic permittivity ε∞, with the ions held: 6.55 along b, and from 6.70 to 6.80 in the plane of a and c, with a mean of 6.68. Well below the gap and above the vibrations, the mean gives a refractive index of 2.585, and the birefringence is 0.048.", "Born charges in e, as means over directions: Cu +0.81, Be +1.74, Ga +2.63, Se1 −1.80 (principal values −2.15, −2.10 and −1.16), Se2 −1.64 (principal values −2.18, −1.51 and −1.23), Se3 −1.74 (principal values −1.98, −1.89 and −1.34).", "Where the gap without exact exchange is narrow or closed, as it is here, HSE06's electronic permittivity can be far off."]}, "run_times": {"this_property": ["HSE06 single point (6 atoms, 64 k-points): 21 s on 16 vCPUs (AMD EPYC).", "HSE06 DFPT permittivity and Born charges with their ground state (6 atoms, 64 k-points): 9.7 min on 16 vCPUs (AMD EPYC).", "Together these used 2.7 vCPU-hours."]}}